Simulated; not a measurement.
{"formula": "CaZnCoF6", "space_group": "P-31c", "property": "relaxed structure and formation energy", "method": {"name": "r²SCAN+U (U = 2.3 eV on Co)", "program": "dft", "known_error": "On oxides and halides with a U in our tests, it missed measured formation enthalpies by 0.03 eV per atom and volumes by 1% on average. Its competing phases and elements may have used any of our builds. Put on one zero, their energies agreed within 0.13 meV per atom in nine of ten, but about one magnetic run in fifty ended in another state."}, "notes": ["A learned potential took the relaxation's first steps, and DFT finished it. No distortion of lower symmetry was looked for, except any that an order of spins or orbitals brings, so the crystal may be unstable against one.", "The hull is built from a list of measured and predicted phases of these elements, in the same method. Most of those were relaxed by a learned potential and then loosely by DFT, which in a few left the potential's cell as it was.", "The energies of the metals with a U, and of O₂, F₂ and Cl₂, each have a shift that is fitted to measured formation enthalpies.", "In our tests on fluorides of Cr and Co, the method favoured the metal's higher valence by about 0.2 eV per metal atom, which bears on the energy above the hull.", "The formation energy is relative to fcc Ca, hcp Zn, Co's fitted energy and F₂'s fitted energy.", "Our list of phases has no other structure of this formula, so none was compared.", "In our tests on five chlorides and bromides, the gap in r²SCAN with a U was up to 1.5 eV too narrow. We have tested no fluoride, whose gap may be several eV too narrow.", "r²SCAN+U can choose the wrong magnetic order, or give one to a crystal that really has none."], "caution": "Some of these results are doubtful; see the notes after them.", "structure": {"cell": {"a": 5.285, "c": 9.688}, "sites": [["Ca", "2b", 0, 0, 0], ["Zn", "2c", "1/3", "2/3", 0.25], ["Co", "2d", "2/3", "1/3", 0.25], ["F", "12i", -0.0019, 0.3484, 0.6376]], "relaxed_in": "r²SCAN+U (U = 2.3 eV on Co)", "before_relaxation": {"source": "a calculated one from the Alexandria database", "space_group": "P-31c", "cell": {"a": 5.359, "c": 9.811}, "sites": [["Ca", "2b", 0, 0, 0], ["Zn", "2c", "1/3", "2/3", 0.25], ["Co", "2d", "2/3", "1/3", 0.25], ["F", "12i", 0.0007, 0.3496, 0.6374]]}}, "values": {"formation_energy_eV_per_atom": -3.054, "energy_above_hull_meV_per_atom": 22, "band_gap_eV": 4.05, "gap_is_direct": false, "least_direct_gap_eV": 4.08, "density_g_per_cm3": 3.95, "volume_Å3_per_atom": 13.02, "magnetic_order": "ferromagnetic", "kind_of_order_is_decided_in_this_method": false, "net_moment_μB_per_formula_unit": 3.0, "dimensions_of_bonding": 3, "is_polar": false, "nearest_neighbours_Å": {"Zn–F": 2.03, "Co–F": 2.04, "Ca–F": 2.28}, "neighbours": {"Ca": "6 F at 2.28 Å [CaF₆ octahedron]", "Zn": "6 F at 2.03 Å [ZnF₆ octahedron, angles 83 to 94°]", "Co": "6 F at 2.04 Å [CoF₆ octahedron, angles 83 to 94°]", "F": "1 Zn at 2.03 Å, 1 Co at 2.04 Å and 1 Ca at 2.28 Å"}, "shortest_distances_of_other_pairs_Å": {"Zn–Co": 3.05, "Ca–Zn": 3.9, "Ca–Co": 3.9}, "lowest_mixture_of_other_formulas": [{"formula": "CaF2", "space_group": "Fm-3m", "share_of_atoms": 0.333, "formation_energy_eV_per_atom": -4.259, "structure_is_from": "the Materials Project"}, {"formula": "CoF2", "space_group": "P4_2/mnm", "share_of_atoms": 0.333, "formation_energy_eV_per_atom": -2.363, "structure_is_from": "the Materials Project"}, {"formula": "ZnF2", "space_group": "P4_2/mnm", "share_of_atoms": 0.333, "formation_energy_eV_per_atom": -2.605, "structure_is_from": "the Materials Project"}], "energy_above_that_mixture_meV_per_atom": 22}, "notes_on_the_results": {"notes": ["The lowest orders that were compared lie within 1 meV per magnetic atom of each other, so in this method the crystal would order only below about 10 K, if at all, unless other pairs of spins couple more strongly.", "Through its 6 F, Ca shares corners with 6 Zn and 6 Co. Through its 6 F, Zn shares edges with 3 Co, and corners with 6 Ca. Through its 6 F, Co shares edges with 3 Zn, and corners with 6 Ca.", "The magnetic order is undecided, since the lowest states are too close to rank with confidence.", "Occupations of the d shells' natural orbitals, out of 1 for each spin, with U = 2.3 eV on Co: Co, majority 1.00 × 5 and minority 1.00 × 2, 0.09 × 2, 0.03.", "The electrons with a U may settle in several states, and this is the lowest that a search found in this cell.", "The band gap is indirect, from M to Γ. Both edges of the gap belong to the minority spin. The least direct gap within one spin lies at Γ."]}, "run_times": {"relaxation_and_ground_state": ["The learned potential PET-OMat, first guess at the structure, which DFT may not use (18 atoms): 12 s on 4 vCPUs (AMD EPYC).", "r²SCAN+U single point, 9 runs (18 atoms, spin-polarised): from 11 s (32 k-points, light settings) to 31 s (100 k-points, light settings) on 4 vCPUs (AMD EPYC), summing to 2.8 min.", "r²SCAN+U single point, 6 runs (spin-polarised): from 12 s (36 atoms, 24 k-points, light settings) to 22 s (36 atoms, 48 k-points, light settings) on 16 vCPUs (AMD EPYC), summing to 96 s.", "r²SCAN+U search for the lowest filling of the orbitals, 2 runs (18 atoms, 12 k-points, spin-polarised, light settings): 11 to 75 s each on 4 vCPUs (AMD EPYC).", "r²SCAN+U relaxation (18 atoms, 48 k-points, spin-polarised, 6 steps): 12 s on 16 vCPUs (AMD EPYC).", "r²SCAN+U single point (18 atoms, 48 k-points, light settings): 14 s on 4 vCPUs (AMD EPYC).", "r²SCAN+U single point with band energies, 2 runs (18 atoms, 196 k-points, spin-polarised): 14 s (bands at 9 k-points) and 25 s (bands at 53 k-points) on 16 vCPUs (AMD EPYC).", "Together these used 58 vCPU-minutes."]}}